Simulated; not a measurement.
{"formula": "BaCu4TiO(PO4)4", "space_group": "P4/nmm", "property": "altermagnetism and spin splitting", "method": {"name": "r²SCAN+U (U = 3 eV on Cu and 1.4 eV on Ti)", "program": "dft", "known_error": "Its classing of a given order agreed with a second analysis for all 137 antiferromagnets in our tests, so it is as sure as the calculated order and structure."}, "notes": ["In the calculated order, spins are opposed in all of the Cu–Cu pairs at 3.14 Å and in none at 3.94 Å. The real crystal's pattern can be another.", "The remaining notes are on the crystal's structure and ground state.", "In our tests on ten oxides and oxychlorides of divalent Cu, the gap in r²SCAN with a U missed measured ones by 0.4 eV on average, and was from 1.0 too narrow to 0.4 too wide.", "r²SCAN+U can choose the wrong magnetic order, or give one to a crystal that really has none."], "caution": "The crystal's structure or ground state is in some doubt; see the notes after the results.", "values": {"is_altermagnet": false, "largest_spin_moment_within_a_sphere_μB": 0.73, "best_other_order_less_best_altermagnet_meV_per_magnetic_atom": -1.3}, "measured": ["Measured on BaTiCu4P4O17 (P4212): ordered moment 0.8 μB (for Cu, on each Cu site, at 1.5 K, by neutron diffraction, on a powder)."], "structure": {"origin_choice": 2, "cell": {"a": 9.656, "c": 7.119}, "sites": [["Ba", "2a", 0.75, 0.25, 0], ["Cu", "8i", 0.25, 0.0201, 0.4021], ["Ti", "2c", 0.25, 0.25, 0.9832], ["P", "8j", 0.0438, 0.0438, 0.7401], ["O", "2c", 0.25, 0.25, 0.2234], ["O", "8j", 0.1067, 0.1067, 0.5561], ["O", "8j", 0.1116, 0.1116, 0.9107], ["O", "16k", 0.0776, 0.6115, 0.7427]], "relaxed_in": "r²SCAN+U (U = 3 eV on Cu and 1.4 eV on Ti)", "starting_structure": "a calculated one from the Open Quantum Materials Database"}, "ground_state": {"method": "r²SCAN+U", "program": "dft", "energy_above_hull_meV_per_atom": 0, "magnetic_order": "antiferromagnetic"}, "notes_on_the_results": {"notes": ["It isn't an altermagnet, since an inversion takes one spin's atoms to the other's, which makes the two spins' bands the same at every k-point. Of the orders that were searched, the best altermagnet lies 1.3 meV per Cu higher. That compares the best order of each sort on the structure and k-points of the search's rougher runs, and so leaves out what each gains by relaxing.", "The remaining notes are on the crystal's structure and ground state.", "In rougher runs, whose k-points may differ, another magnetic order lies only 2.8 meV per Cu above the one that is given, and has a gap in r²SCAN+U that is about 0.4 eV narrower."]}}